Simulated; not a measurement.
{"what": "Modifying a surface, as before an etch: added Cl, on bare Si(111), with adatoms and rest atoms (2×2)", "coverage": "8 Cl atoms in the cell, which is 5.2 per nm², or 2/3 for each (1×1) cell of the unreconstructed face", "series": "The coverage changes, through 2, 4, 6, 8, 12, 16, 18 and 24 in the cell.", "method": "Plane-wave PAW DFT in our DFT code, with a smooth cutoff centred on 570 eV, a Γ-centred 3×3 mesh, a dipole correction, and Gaussian smearing of 0.02 eV, extrapolated to zero. Slabs and gases were relaxed in r²SCAN+rVV10. RPBE, rev-vdW-DF2 and HSE06 are single points on the r²SCAN+rVV10 structures and lattice, and of those only rev-vdW-DF2 has dispersion. The cell keeps the untreated lattice, so a modified layer can be strained. Energies have no zero-point, thermal or spin–orbit terms, and none is a barrier. Each slab's energy had a search for lower electronic states, spin-polarised ones included (a lighter one in HSE06). Each gas is the lowest of a few shapes, in each functional's own lowest spin, which needn't be the measured ground state.", "starting_surface": "H₁₂Si₇₅, over 153.5 Å². The slab was cut from the bulk crystal, with 3 bilayers, adatoms on T4 sites and an H-capped back. The lowest bilayer and its H are held. The (2×2) pattern is a model of the real face's larger 7×7 reconstruction.", "search": "Basin hopping with short anneals, on the learned potentials PET-MAD-XS and PET-MAD-S (1.6), which have no spin, tried 5,561 structures, with the added atoms on the surface, in its bonds and beneath it. From the lowest, 200 more were tried on another learned potential. The lowest structures on like materials, at a neighbouring coverage (after a further search) and with other added elements were also tried here, first on a learned potential. The surface's own atoms could move, but none was added or lost. A structure didn't count if a molecule had come off, if two like added atoms had bonded, if one lay among the held atoms, or if it stood over 6 Å above the starting top. DFT calculated 20 of them and relaxed 7, with PET-MAD-S choosing the optimiser's steps. The lowest in this cell needn't be the real surface's form, nor one that it can reach.", "known_errors": "This kind's check against measurements passed for structures, and missed for energies and levels. In r²SCAN+rVV10, 25 bond lengths of adatoms on metals, Si and Ge were off by a mean 1.3% (0.03 Å), and the commonest site was right in all 30 layers, though for I on Ni(100) the lowest structure was a rebuilt one, and not the measured overlayer. It overbound H, O, Cl and I on metals by a mean 12% of the bond to the free atom (0.41 eV in 14 cases, against a mark of 8%), and by 28% in the four with a halogen. On those 14, rev-vdW-DF2 erred by 12% and RPBE by 5%. They take the lowest calculated coverage, which can be below the measured one. In r²SCAN+rVV10, eight changes of a work function, ionisation energy or electron affinity were off by a mean 38% (0.51 eV, against a mark of 25%), and 11 of 12 measured signs were right. The largest error was 87% (2.6 eV), for O on diamond, where the search found a rebuilt layer that the real surface needn't have. No binding energy was checked on a semiconductor. Against nine measured enthalpies of reactions among main-group gases, the bare electronic energies were off by a mean 2% (0.16 eV) in r²SCAN+rVV10, 8% in RPBE, 5% in rev-vdW-DF2 and 2% in HSE06. Against four of tungsten's fluorides, which also lack spin–orbit coupling, r²SCAN+rVV10 overbound by a mean 7% (0.9 eV). Removal energies haven't been checked against measurements, and aren't etch rates. They can jump by several eV between coverages, with how well the hole heals. Of about 1,600 whose remaining atoms another calculation also reached, a fifth were over 10% lower with the rest in its lowest known form. RPBE's removal energies can be far below the others'. In one test each on Si, TiN and HfO₂, relaxing the slabs in RPBE at its own volume raised them by 1, 5 and 19% (up to 0.65 eV), which closed under a fifth of that difference. A second search, twice as hard and from another seed, ended over 0.05 eV a cell above or below the first in 3 of 78 plain overlayers, and in 33 of 76 rebuilt layers. Those 33 differed by a median 3% of the mean reaction energy (0.04 eV), and four by over 10%. On the same structures and one k-point, VASP differed from our DFT code by a mean 0.7% in both 173 reaction energies (0.01 eV) and 100 removal energies (0.03 eV). Lower structures can still have been missed. A rebuilt layer's shift of levels depends on the structure that its search ended in, which all the methods share. In 76 such layers a second search moved it by a mean 22% (0.24 eV) in r²SCAN+rVV10, and by up to 2 eV, with a change of sign. It moved 78 plain overlayers' shifts by a mean 4%, and seven of those by 0.05 to 0.5 eV.", "lowest_structure_in_r²SCAN+rVV10": "Back bonds broken in the cell: 7. Added atoms that lie beneath a neighbour: 0. Atoms other than H, N, O, S and halogens that lie over 1.2 Å from the starting places that they best match: 2 Si (up to 6.1 Å). New bonds among the surface's own atoms: 4 Si–Si.", "reaction_energies_eV (negative is downhill)": [{"reaction": "1/2 Cl₂(g) → Cl(surface)", "mean_from_the_starting_surface": {"r²SCAN+rVV10": -2.75, "RPBE": -2.26, "rev-vdW-DF2": -2.54, "HSE06": -2.59}, "methods_on_its_sign": "they agree", "mean_from_6_to_8_in_the_cell": {"r²SCAN+rVV10": -2.44, "RPBE": -1.7, "rev-vdW-DF2": -2.31, "HSE06": -2.07}}, {"reaction": "Cl(g) → Cl(surface)", "mean_from_the_starting_surface": {"r²SCAN+rVV10": -4.06, "RPBE": -3.55, "rev-vdW-DF2": -3.95, "HSE06": -3.89}, "methods_on_its_sign": "they agree"}, {"reaction": "HCl(g) → Cl(surface) + 1/2 H₂(g)", "mean_from_the_starting_surface": {"r²SCAN+rVV10": -1.79, "RPBE": -1.35, "rev-vdW-DF2": -1.68, "HSE06": -1.61}, "methods_on_its_sign": "they agree"}], "taking_off_an_atom": {"about": "The energy to take one atom of the surface into the gas, alone or with ligands from within 5 Å. PET-MAD-S ranked up to 12 unlike atoms that have enough within that reach, mostly with only their own and the nearest others, and DFT relaxed what the easiest of those left behind. That had no further search, so each value is an upper bound on its reaction's energy in this cell. A lone atom was taken from a modified site. Bonds and moves are net changes, since a like atom can drop into the hole. Only these products were tried.", "from_this_surface": [{"leaves_as": "SiCl(g)", "its_unpaired_electrons_in_r²SCAN+rVV10": 1, "energy_eV": {"r²SCAN+rVV10": 3.97, "RPBE": 3.17, "rev-vdW-DF2": 3.7, "HSE06": 3.74}, "methods_on_the_sign": "they agree", "bonds_cut": {"Si–Si": 3, "Si–Cl": 1}, "net_bonds_gained_by_the_rest": {"Si–Si": 1}, "its_ligands": "It had none of its 1 ligand, and took 1 from other atoms.", "atoms_tried": 12, "largest_move_of_the_rest_Å": 0.55}, {"leaves_as": "SiCl₂(g)", "its_unpaired_electrons_in_r²SCAN+rVV10": 0, "energy_eV": {"r²SCAN+rVV10": 3.6, "RPBE": 2.48, "rev-vdW-DF2": 3.17, "HSE06": 3.31}, "methods_on_the_sign": "they agree", "bonds_cut": {"Si–Si": 3, "Si–Cl": 2}, "net_bonds_gained_by_the_rest": {"Si–Si": 2}, "its_ligands": "It had none of its 2 ligands, and took 2 from other atoms.", "atoms_tried": 12, "largest_move_of_the_rest_Å": 0.65}, {"leaves_as": "SiCl₄(g)", "its_unpaired_electrons_in_r²SCAN+rVV10": 0, "energy_eV": {"r²SCAN+rVV10": 5.2, "RPBE": 4.05, "rev-vdW-DF2": 5.33, "HSE06": 4.8}, "methods_on_the_sign": "they agree", "bonds_cut": {"Si–Si": 4, "Si–Cl": 4}, "net_bonds_gained_by_the_rest": {"Si–Si": 2}, "its_ligands": "It had none of its 4 ligands, and took 4 from other atoms.", "atoms_tried": 10, "largest_move_of_the_rest_Å": 1.26, "with_the_rest_in_its_lowest_known_form": {"about": "Another calculation reached a lower structure of the remaining atoms, by taking SiCl₂ off the surface with added Cl (6 in the cell). Getting there from this one may take several hops, which weren't calculated.", "energy_eV": {"r²SCAN+rVV10": 3.94, "RPBE": 2.65, "rev-vdW-DF2": 4.26, "HSE06": 3.28}}}], "from_the_starting_surface": [{"leaves_as": "Si(g)", "its_unpaired_electrons_in_r²SCAN+rVV10": 2, "energy_eV": {"r²SCAN+rVV10": 5.23, "RPBE": 4.85, "rev-vdW-DF2": 5.2, "HSE06": 5.11}, "methods_on_the_sign": "they agree", "bonds_cut": {"Si–Si": 4}, "atoms_tried": 5, "largest_move_of_the_rest_Å": 0.53}]}, "the_modified_layer": {"about": "All in r²SCAN+rVV10, as means over each group. For the surface's own atoms, two numbers are the values before and after the modification. Bonds are judged by distance. A back bond joins two of the starting surface's atoms, other than H and terminal groups, and counts as broken once it's 25% longer or another atom has gone into it. ICOHP (more negative for a stronger covalent bond, and not a bond energy) and the bond order ICOBI come from our DFT code's own, still provisional projection, and compare only between bonds of the same elements. Bader's charges are left out where their basins are in doubt. Löwdin's depend on the projection, and show only trends.", "added_atoms": [{"atoms": "8 Cl, bonded to 1 Si", "height_over_those_Å": 2.04, "Bader_charge_e": -0.76, "Löwdin_charge_e": -0.21, "Cl–Si": {"length_Å": 2.07, "ICOHP_eV": -7.01, "ICOBI": 0.89}}], "lowest_and_highest_added_atom_over_the_starting_top_Å": [0.89, 2.43], "mean_distance_to_the_nearest_like_added_atom_Å": {"Cl": 3.71}, "the_surface's_atoms": [{"atoms": "8 Si, bonded to 1 Cl of the added atoms", "rise_Å": 0.04, "Bader_charge_e": [0.02, 0.7], "change_of_Löwdin_charge_e": 0.37, "back_bonds_an_atom": {"before": 3.8, "kept": 2.8, "broken": 1.0, "new": {"Si": 0.2}}, "kept_back_bonds": {"to": "Si", "length_Å": [2.389, 2.371], "ICOHP_eV": [-5.12, -5.39], "ICOBI": [0.897, 0.892]}}], "broken_back_bonds_in_the_cell": 7}, "levels_eV": {"about": "The edges are the highest filled and lowest empty levels on the mesh, from the vacuum over the top face. The whole slab's are often states of its untreated back, so the upper half's take only levels with a third or more of their weight above about the starting slab's middle, and can jump by 1 eV or more as a level crosses that share. They are a thin slab's, which may be surface states, and aren't the bulk's ionisation energy or electron affinity.", "edges": {"r²SCAN+rVV10": {"before": {"whole_slab": [-5.07, -4.35], "upper_half": [-5.07, -4.35]}, "after": {"whole_slab": [-5.69, -4.65], "upper_half": [-5.69, -4.65]}}, "HSE06": {"before": {"whole_slab": [-5.21, -4.15], "upper_half": [-5.21, -4.15]}, "after": {"whole_slab": [-5.95, -4.52], "upper_half": [-5.95, -4.52]}}}, "rise_of_the_vacuum_level_over_the_held_atoms'_potential": {"r²SCAN+rVV10": 0.65, "RPBE": 0.65, "rev-vdW-DF2": 0.66, "HSE06": 0.78}}, "other_structures": {"others_that_r²SCAN+rVV10_relaxed_to_within_0.01_to_0.2_eV_a_cell": 0}, "structure": {"about": "Relaxed in r²SCAN+rVV10, in Cartesian Å, and without its 60 deepest atoms.", "cell": [[13.315, 0.0, 0.0], [-6.657, 11.531, 0.0], [0.0, 0.0, 29.0]], "added": ["Cl 5.81 3.55 14.16", "Cl 5.58 9.61 12.68", "Cl -1.15 9.65 12.65", "Cl 8.83 0.04 12.65", "Cl 8.84 7.71 12.64", "Cl 8.99 3.80 12.64", "Cl 2.18 7.64 12.63", "Cl -1.06 5.75 12.62"], "others": ["Si 2.41 3.77 12.78", "Si 4.82 3.60 12.35", "Si 1.30 1.82 11.95", "Si 5.44 5.46 10.71", "Si 5.50 2.08 10.61", "Si 5.51 9.54 10.60", "Si -0.85 1.89 10.60", "Si -1.14 9.64 10.58", "Si 8.88 0.04 10.58", "Si 8.81 7.68 10.57", "Si 8.95 3.82 10.57", "Si 2.20 7.66 10.56", "Si -1.12 5.79 10.55", "Si 2.14 0.10 10.52", "Si 2.20 3.82 10.39", "Si 4.46 7.54 9.91", "Si 4.42 0.09 9.90", "Si 11.15 0.01 9.88", "Si 7.69 5.70 9.87", "Si -2.12 3.79 9.85", "Si 7.73 1.96 9.82", "Si 7.72 9.64 9.82", "Si 1.11 9.62 9.81", "Si -2.26 7.70 9.80", "Si 1.07 5.77 9.73", "Si 4.38 3.79 9.48", "Si 1.13 1.91 9.40"]}, "run_times": ["r²SCAN+rVV10 relaxation of the starting surface in our DFT code, with other functionals' single points (87 atoms): 509 s on 16 vCPUs (AMD EPYC).", "r²SCAN+rVV10 relaxations of a gas in our DFT code, with other functionals' single points, 8 runs (1 to 5 atoms): 29 to 470 s each on 8 vCPUs (AMD EPYC).", "r²SCAN+rVV10 relaxations with the treatment undone, in our DFT code (87 atoms): 231 s on 16 vCPUs (Intel Xeon 6975P-C).", "r²SCAN+rVV10 relaxations of the surfaces that products leave behind, in our DFT code, with other functionals' single points, 2 runs (86 to 90 atoms): 1,273 to 7,516 s each on 16 vCPUs (AMD EPYC).", "HSE06 single points in our DFT code, from r²SCAN+rVV10's states, 2 runs (87 to 95 atoms): 68 to 114 s each on one H100.", "basin hopping on the learned potentials PET-MAD-XS and PET-MAD-S (1.6), 3 runs (95 atoms): 1,253 to 1,681 s each on 16 vCPUs (AMD EPYC).", "random changes to structures, with no calculation: 8 s on 4 vCPUs (AMD EPYC).", "relaxations with a learned potential, and not DFT, 7 runs (95 atoms): 1 to 26 s each on one shared H100.", "r²SCAN+rVV10 relaxations of a coverage's candidates in our DFT code, with other functionals' single points (95 atoms): 4,955 s on 16 vCPUs (Intel Xeon).", "a look for atoms to remove, on the learned potential PET-MAD-S (1.6): 55 s on 16 vCPUs (Intel Xeon)."]}